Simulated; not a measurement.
{"formula": "ZnFe2O4", "space_group": "Fd-3m", "property": "the optical frequencies, with the atoms that move in each", "method": {"name": "lattice dynamics at Γ, starting from the crystal as relaxed in PBE+U (U = 3.5 eV on Fe)", "program": "our DFT code", "run_in": "PBE+U", "as_run": ["Our DFT code calculated the vibrations at Γ by perturbation theory in PBE+U, for the relaxed crystal, in its magnetic order and averaged over that order's domains."], "in_general": "The harmonic frequencies at the zone centre of the primitive cell are calculated in the ground state's own method and magnetic order, for a metal or an insulator. They leave out the longitudinal shift, anharmonicity and the rest of the zone, so they can't show that a crystal is stable. Against 15 or more crystals' measurements, r²SCAN's and HSE06's highest frequency was typically 2 or 3% off, more if soft. Our DFT code gives the force constants, or VASP the forces on displaced atoms, from which our own scripts take them. The scripts impose the crystal's symmetry and the acoustic sum rule, and find the modes."}, "structure": {"origin_choice": 2, "cell": {"a": 8.548}, "sites": [["Zn", "8a", 0.125, 0.125, 0.125], ["Fe", "16d", 0.5, 0.5, 0.5], ["O", "32e", 0.2604, 0.2604, 0.2604]], "relaxed_in": "PBE+U (U = 3.5 eV on Fe)", "starting_structure": "a measured one from the Crystallography Open Database"}, "values": {"lowest_optical_vibration_at_Γ_in_cm⁻¹": 110, "highest_vibration_at_Γ_without_the_longitudinal_shift_in_cm⁻¹": 612}, "notes_on_the_results": {"notes": ["Our DFT code calculated the vibrations at Γ by perturbation theory in PBE+U, for the relaxed crystal, in its magnetic order and averaged over that order's domains.", "Optical vibrations at Γ in cm⁻¹, each with the element that has the largest share of its kinetic energy: 110 (×3, 95% Fe), 153 (×3, 52% Zn), 165 (×3, 95% Zn), 194 (×2, 99% Fe), 292 (×3, 51% Fe), 299 (×3, 100% O), 326 (×3, 48% Fe), 328 (×2, 100% O), 336 (×3, 95% O), 382 (94% Fe), 403 (×3, 95% O), 450 (×2, 99% O), 478 (×3, 84% O), 530 (×3, 100% O), 591 (94% O), 612 (100% O). In a polar crystal these are the transverse frequencies.", "Each element's frequency in cm⁻¹, if one of its atoms moved in every primitive cell, all in step, with the other atoms held, as a root mean square over sites and directions: Zn 183, Fe 243 and O 410. The root mean square of all the frequencies at Γ, with the three acoustic ones as zero, is 343 cm⁻¹."]}, "run_times": {"this_calculation": ["Our DFT code, PBE+U DFPT Γ-point phonons with their ground state (28 atoms, 64 k-points, spin-polarised): 35 min on 16 vCPUs (Intel Xeon)."]}}